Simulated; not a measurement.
{"formula": "YNb2Ni9", "space_group": "R-3m", "property": "orbital make-up of the electronic states", "method": {"name": "r²SCAN, with Löwdin's projections of the states", "program": "our DFT code", "known_error": "In our tests on 61 crystals, our DFT code and VASP agreed within 0.05 eV on a centre and 1 point on a share nine times in ten, but another choice of orbitals often changes a share by 10 to 60% of itself, and typically moves a centre by 0.1 eV, or by 0.3 for an early metal's d and 0.7 for a metal's p."}, "notes": ["Our DFT code projects the states on free atoms' orbitals, made orthogonal by Löwdin's method, and our own script averages over energy, so counts and shares are approximate.", "A shell's centre is the mean energy of the middle 80% of its filled states, over all its element's atoms, and its marks are the means around their 10% and 90% points. Its count includes its share of the bonds, so a formally empty shell has one too.", "Energies are from the Fermi level, and states are counted down to −12 eV, or −17 for Y 4d and Nb 4d. A shell may have gaps between its marks, so its centre is a mean and needn't be a level. Weight in a distant band can pull a mark far out, and the centre too.", "Densities of states are of both spins, and are converged to about 5%, except beside narrow peaks and in dips. Those at the Fermi level are averaged over about 0.1 eV, so beside a steep edge they take in its tail.", "The rest of the states lies in shells that aren't named, such as most elements' outer s, or in no orbital, as between the atoms. Most metals' empty p shells aren't projected on, so their neighbours' counts and shares take in part of that weight.", "The d shell of Y is wide enough to take in part of the neighbours' states, so its weight in the filled states and at the Fermi level can be too high."], "caution": "The crystal's structure or ground state is in some doubt; see the notes after the results.", "values": {"filled_shells": {"Y 4d": {"electrons_per_atom": 2.4, "centre_eV": -2.83, "lower_mark_eV": -5.2, "upper_mark_eV": -0.6}, "Nb 4d": {"electrons_per_atom": 4.3, "centre_eV": -2.66, "lower_mark_eV": -4.9, "upper_mark_eV": -0.4}, "Ni 3d": {"electrons_per_atom": 8.8, "centre_eV": -2.16, "lower_mark_eV": -3.8, "upper_mark_eV": -0.6}}, "states_at_the_fermi_level_per_eV_per_atom": 0.93, "mean_states_per_eV_per_atom_in_ranges_from_the_fermi_level": {"−1.5 to 0 eV": 1.75, "−0.3 to 0 eV": 1.15, "0 to 0.3 eV": 0.79, "0 to 1.5 eV": 0.8}, "shares_at_the_fermi_level_percent": {"Ni 3d": 68, "Nb 4d": 20, "Y 4d": 3, "the rest": 10}, "states_at_the_fermi_level_per_eV_per_atom_of_its_element": {"Y 4d": 0.33, "Nb 4d": 1.09, "Ni 3d": 0.84}}, "structure": {"cell": {"a": 4.779, "c": 23.432}, "sites": [["Y", "3a", 0, 0, 0], ["Nb", "6c", 0, 0, 0.1425], ["Ni", "3b", 0, 0, 0.5], ["Ni", "6c", 0, 0, 0.3336], ["Ni", "18h", 0.1645, 0.8355, 0.2474]], "relaxed_in": "r²SCAN", "starting_structure": "a calculated one from the Alexandria database"}, "ground_state": {"method": "r²SCAN", "program": "our DFT code", "energy_above_hull_meV_per_atom": 67, "magnetic_order": "ferromagnetic", "kind_of_order_is_decided_in_this_method": false}, "notes_on_the_results": {"notes": ["Within 1.5 eV of the Fermi level the density of states, per eV and atom and averaged over about 0.1 eV, is highest (2.40) at −1.20 eV. Within 1.5 eV of the Fermi level it is lowest (0.56) at the upper end of that range.", "The remaining notes are on the crystal's structure and ground state.", "The magnetic order is undecided, since the lowest states are too close to rank with confidence. DFT often gives a metal weak moments that the real one lacks, so this one's may not be real."]}, "run_times": {"this_property": ["Our DFT code, r²SCAN single point with density of states (12 atoms, 9×9×9 k-mesh, 16×16×16 k-mesh for the density of states, spin-polarised): 97 s on 16 vCPUs (AMD EPYC)."]}}